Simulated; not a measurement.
{"formula": "Sr2Pt6GeP", "space_group": "Pmmn", "property": "Bader charges", "method": {"name": "r²SCAN, with Bader's analysis of the density", "program": "our DFT code", "known_error": "In our tests on over 100 crystals, our DFT code's and VASP's mean charges of an element differed by 0.01 e in the median, and by about 0.3 e at most, in perchlorates, where our DFT code's match a calculation with all the electrons."}, "notes": ["Sites are numbered by element in the order of the structure's list, and are given only where an element's atoms differ by 0.05 e or more.", "A Bader charge is not an oxidation state: in a salt it's usually smaller, and in an alloy it also counts how the atoms share the space.", "Our own script averages the atoms' charges, and gives any maximum of the density on a bond between two like atoms of a non-metal or metalloid to those atoms.", "Electrons between the atoms, as in an electride, count as an atom's unless the density has a maximum there.", "The values leave out spin–orbit coupling."], "structure": {"origin_choice": 2, "cell": {"a": 5.626, "b": 8.629, "c": 8.13}, "sites": [["Sr", "4e", 0.25, 0.5124, 0.2202], ["Pt", "4e", 0.25, 0.5029, 0.6162], ["Pt", "4f", 0.0035, 0.25, 0.0256], ["Pt", "4f", 0.0032, 0.25, 0.5015], ["Ge", "2a", 0.25, 0.25, 0.7696], ["P", "2b", 0.25, 0.75, 0.7475]], "relaxed_in": "r²SCAN", "starting_structure": "a calculated one from the Alexandria database"}, "values": {"mean_charges_e": {"Sr": 1.46, "Pt": -0.58, "Ge": 0.44, "P": 0.12}, "charges_of_unlike_sites_e": {"Pt1": -0.52, "Pt2": -0.78, "Pt3": -0.44}, "mean_basin_volumes_Å3": {"Sr": 17.2, "Pt": 22.3, "Ge": 15.2, "P": 13.7}}, "ground_state": {"method": "r²SCAN", "program": "our DFT code", "energy_above_hull_meV_per_atom": 36, "magnetic_order": "none"}, "run_times": {"this_property": ["Our DFT code, r²SCAN single point with Bader charges (20 atoms, 250 k-points): 49 s on 16 vCPUs (Intel Xeon)."]}}